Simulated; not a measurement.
{"formula": "K2BaHgSb2", "space_group": "Pmc2_1", "property": "relaxed structure and formation energy", "method": {"name": "r²SCAN+rVV10", "program": "dft"}, "notes": ["DFT took every step of the relaxation. No distortion of lower symmetry was looked for, except any that an order of spins or orbitals brings, so the crystal may be unstable against one.", "The hull is built from a list of measured and predicted phases of these elements, in the same method. Most of those were relaxed by a learned potential and then loosely by DFT, which in a few left the potential's cell as it was.", "A label such as K1 counts that element's sites, in the structure's order.", "Our list of phases has no other structure of this formula, so none was compared.", "With spin–orbit coupling a gap in r²SCAN+rVV10 is usually too narrow, so it needn't be nearer the real one than the gap without."], "caution": "Some of these results are doubtful; see the notes after them.", "structure": {"cell": {"a": 5.013, "b": 9.794, "c": 8.574}, "sites": [["K", "2a", 0, 0.1619, 0], ["K", "2b", 0.5, 0.0753, 0.3274], ["Ba", "2a", 0, 0.454, 0.3527], ["Hg", "2b", 0.5, 0.3226, 0.6898], ["Sb", "2a", 0, 0.1776, 0.6094], ["Sb", "2b", 0.5, 0.384, 0.0684]], "relaxed_in": "r²SCAN+rVV10", "before_relaxation": {"source": "a calculated one, made by putting other elements into a structure from the Materials Project or the Crystallography Open Database and relaxing it with the learned potential PET-OMat", "space_group": "Pmc2_1", "cell": {"a": 5.105, "b": 10.003, "c": 8.67}, "sites": [["K", "2a", 0, 0.1625, 0], ["K", "2b", 0.5, 0.0838, 0.3298], ["Ba", "2a", 0, 0.4555, 0.3546], ["Hg", "2b", 0.5, 0.3246, 0.6871], ["Sb", "2a", 0, 0.1784, 0.6096], ["Sb", "2b", 0.5, 0.3842, 0.07]]}}, "values": {"formation_energy_eV_per_atom": -0.752, "energy_above_hull_meV_per_atom": 0, "cohesive_energy_eV_per_atom": 2.49, "band_gap_eV": 0.11, "gap_is_direct": false, "least_direct_gap_eV": 0.14, "density_g_per_cm3": 5.2, "volume_Å3_per_atom": 35.08, "magnetic_order": "none", "formation_energy_with_spin_orbit_eV_per_atom": -0.762, "band_gap_with_spin_orbit_eV": 0.0, "states_at_fermi_level_with_spin_orbit_per_eV_per_atom": 0.008, "dimensions_of_bonding": 3, "is_polar": true, "nearest_neighbours_Å": {"Hg–Sb": 2.96, "K–Sb": 3.35, "Ba–Sb": 3.49}, "neighbours": {"K1": "4 Sb (1 at 3.35, 2 at 3.37 and 1 at 3.45 Å), 4 K (2 at 3.72 and 2 at 3.86 Å), 2 Ba at 3.97 and 4.16 Å and 2 Hg at 3.98 Å", "K2": "5 Sb (2 at 3.62, 1 at 3.75 and 2 at 3.99 Å), 4 K (2 at 3.72 and 2 at 3.86 Å) and 2 Hg at 3.94 and 4.07 Å", "Ba": "5 Sb (1 at 3.49, 2 at 3.50 and 2 at 3.56 Å), 4 Hg (2 at 3.61 and 2 at 4.04 Å) and 2 K at 3.97 and 4.16 Å [1 more Sb at 4.17 Å]", "Hg": "4 Sb (2 at 2.96, 1 at 3.06 and 1 at 3.30 Å), 4 Ba (2 at 3.61 and 2 at 4.04 Å) and 4 K (1 at 3.94, 2 at 3.98 and 1 at 4.07 Å)", "Sb1": "2 Hg at 2.96 Å (116° apart), 6 K at 3.35 to 3.99 Å and 1 Ba at 3.49 Å [1 more Ba at 4.17 Å]", "Sb2": "2 Hg at 3.06 and 3.30 Å, 3 K (2 at 3.37 and 1 at 3.75 Å) and 4 Ba (2 at 3.50 and 2 at 3.56 Å)"}, "lowest_mixture_of_other_formulas": [{"formula": "K4HgSb2", "space_group": "R-3m", "share_of_atoms": 0.583, "formation_energy_eV_per_atom": -0.543, "structure_is_by_analogy": true}, {"formula": "Ba2HgSb2", "space_group": "Pbcm", "share_of_atoms": 0.417, "formation_energy_eV_per_atom": -1.042, "structure_is_by_analogy": true}], "energy_above_that_mixture_meV_per_atom": -1}, "notes_on_the_results": {"notes": ["The values with spin–orbit coupling rest on a further run, with no atom moved. All the others leave it out. The states at the Fermi level that it has with the coupling are averaged over about 0.1 eV, and the mesh of k-points doesn't resolve so few.", "With a gap as narrow as this crystal's, r²SCAN+rVV10 can put the wrong valley lowest, as it does in Ge.", "The formation energy is relative to bcc K, bcc Ba, solid Hg and rhombohedral Sb.", "No moments survive from a start with parallel spins.", "The band gap is indirect, from the zone-boundary point k = (0, 0.5, 0) to Γ. The least direct gap lies at Γ. Here k is in the reciprocal axes of the conventional cell.", "With spin–orbit coupling any gap is at most 0.05 eV.", "In r²SCAN+rVV10, a gap as narrow as this crystal's is often half the real one, or less."], "on_the_method": {"known_error": "On compounds with a large volume per atom in our tests, it missed measured formation enthalpies by 0.06 eV per atom and volumes by 1.7% on average. Its competing phases and elements may have used any of our builds. Put on one zero, their energies agreed within 0.13 meV per atom in nine of ten, but about one magnetic run in fifty ended in another state."}}, "run_times": {"relaxation_and_ground_state": ["r²SCAN+rVV10 single point, 6 runs (12 atoms): from 15 s (45 k-points, light settings) to 26 s (45 k-points, spin-polarised, light settings) on 4 vCPUs (AMD EPYC), summing to 2.0 min.", "r²SCAN+rVV10 single point, 2 runs (12 atoms): 17 s (128 k-points) and 21 s (72 k-points, spin-polarised, light settings) on 16 vCPUs (Intel Xeon).", "r²SCAN+rVV10 relaxation, 5 runs (12 atoms): from 14 s (108 k-points, 2 steps) to 26 s (90 k-points, 7 steps) on 16 vCPUs, summing to 1.7 min.", "r²SCAN+rVV10 single point with band energies (12 atoms, 48 k-points, bands at 88 k-points): 25 s on 16 vCPUs (AMD EPYC).", "r²SCAN+rVV10 single point with band energies, 2 runs (12 atoms, 48 k-points): 19 s (bands at 8 k-points) and 20 s (bands at 4 k-points) on 4 vCPUs (AMD EPYC).", "r²SCAN+rVV10+SOC single point with band energies (12 atoms, 45 k-points, bands at 13 k-points): 23 s on 16 vCPUs (AMD EPYC).", "r²SCAN+rVV10+SOC single point with density of states (12 atoms, 54 k-points, 432-point k-mesh for the density of states): 3.5 min on 16 vCPUs (AMD EPYC).", "Together these used 1.9 vCPU-hours."]}}